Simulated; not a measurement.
{"formula": "AuSbTe", "space_group": "C2/c", "property": "Mössbauer parameters", "of": {"nucleus": "197Au"}, "method": {"name": "r²SCAN+rVV10", "program": "dft", "known_error": "Those of linear gold(I) were 11 to 38% too small, and those of square-planar gold(III) up to 1.9 mm/s off, most of all where the measured one is near zero."}, "notes": ["Spin–orbit coupling is left out, which can move the gradients at and beside Au, Sb and Te. In our tests it moved some heavy elements' by next to nothing, and Bi's in Bi₂Se₃ by over half.", "The remaining notes are on the crystal's structure and ground state.", "The ground state's two gaps alone don't show whether spin–orbit coupling has inverted the bands.", "Without spin–orbit coupling, a narrow gap in r²SCAN+rVV10 of a compound of Sb, Te, Hg or Tl can be too wide as well as too narrow."], "structure": {"cell": {"a": 12.053, "b": 4.527, "c": 12.442, "beta": 106}, "sites": [["Au", "8f", 0.1282, 0.2249, 0.1273], ["Sb", "8f", 0.0296, 0.2185, 0.9045], ["Te", "8f", 0.1995, 0.1507, 0.3544]], "relaxed_in": "r²SCAN+rVV10", "starting_structure": "a calculated one from the Open Quantum Materials Database"}, "values": {"sites": {"Au": {"isomer_shift_mm_per_s": null, "quadrupole_splitting_mm_per_s": 2.79, "Vzz_1e21_V_per_m2": 25.1, "asymmetry": 0.54, "Vzz_axis": "at 89° to its shortest bond (to Sb)"}}}, "ground_state": {"method": "r²SCAN+rVV10", "program": "dft", "energy_above_hull_meV_per_atom": 0, "magnetic_order": "none"}, "notes_on_the_results": {"notes": ["The parameters are for atoms at rest. Velocities are for the γ ray of 77.3 keV. The splitting has the sign of eQVzz, for the ground level's tabulated quadrupole moment Q of +547 mb (Stone, IAEA, INDC(NDS)-0833, 2021).", "At Au the isomer shift comes out as +2.29 mm/s.", "By Löwdin's projections in the DFT code, Au's d orbitals hold 9.62 electrons, and dxy + dx²−y² − (dxz + dyz)/2 − dz² is −0.17, with z along the axis of Vzz. These counts move charge from anions to cations, so they compare only between sites with like neighbours, and to about 0.03 electron. A positive imbalance makes Vzz more positive, but uneven p orbitals, which aren't counted, often outweigh it.", "The isomer shift is against a source in Pt, from the density at the nucleus by a straight line that is fitted to the measured shifts of 12 sites. It misses those by nearly a fifth of their range, so the shift isn't given as a value."]}, "run_times": {"this_property": ["r²SCAN+rVV10 single point with electric field gradients (12 atoms, 120 k-points): 43 s on 4 vCPUs (Intel Xeon).", "r²SCAN+rVV10 single point (12 atoms, 120 k-points): 13 s on 16 vCPUs (AMD EPYC).", "Together these used 6.3 vCPU-minutes."]}}